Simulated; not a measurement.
{"series": "On surfaces of AlF₃, a metal atom takes 2 Cl in exchange for the surface's halide", "what_changes": "the face or the site", "about": "These values are gathered from the members' own records, and the series may have further members that aren't given here. A pair of members is compared in the methods that have both. The methods disagree on it if two put it in opposite orders, each by more than any stated margin, and it's otherwise too close to tell if one is within that margin. Signs are counted likewise. A percentage is null where the mean size is within the margin. Agreement between methods doesn't show that they're right.", "quantities": [{"quantity": "the energy to take up the last ligand from its acid, in eV", "methods_and_checks": ["A model of a step in thermal atomic layer etching. Materials and reagents are varied systematically, so this pair needn't be a known or workable etch. Each value is the energy of its equation's right side less the left, so a large positive one is a very unfavourable step. What isn't in square brackets is a gas. Each gas is the one written molecule, though some would condense or form dimers, as those of Al and Ga do strongly. Plane-wave PAW DFT, with no zero-point terms. Learned potentials proposed the structures, r²SCAN+rVV10 converged them, and any other method is a single point on those. RPBE has no dispersion term, so can put a state that dispersion binds, as it does a large adsorbed molecule, far too high. This sort missed our check against the temperatures at which chlorosilanes and TiCl₄ begin to etch fluoride powders, which tests only an order. Over 17 cases, the energy of an atom's whole removal from one flat face in r²SCAN+rVV10 put 28 of 38 like pairs (74%) in the measured order, where the mark was 75% and chance gives 50%. Those cases rest on seven slabs, and no other ligand or sort of surface was tested. With two or more ligands on the atom, one search alone can miss a far lower form. "], "members": [{"member": "amorphous AlF₃", "note": "[Al with 1 Cl] + HCl → [Al with 2 Cl] + HF. Its own record lists a doubt.", "r²SCAN+rVV10": 0.49, "HSE06-D3(BJ)": 0.33, "rev-vdW-DF2": 0.44, "RPBE": 0.5, "ωB97M-V": 0.44}, {"member": "α-AlF₃(01-12) at its fivefold site", "note": "[Al with 1 Cl] + HCl → [Al with 2 Cl] + HF. By a learned potential, the surface with 1 Cl on its Al atom and 1 F fewer is metastable by about 0.7 eV.", "r²SCAN+rVV10": 0.52, "HSE06-D3(BJ)": 0.44, "rev-vdW-DF2": 0.54, "RPBE": 0.74, "ωB97M-V": 0.47}, {"member": "α-AlF₃(01-12) at its sixfold site", "note": "[Al with 1 Cl] + HCl → [Al with 2 Cl] + HF. By a learned potential, the surface with 2 Cl on its Al atom and 2 F fewer is metastable by about 0.6 eV.", "r²SCAN+rVV10": 0.89, "HSE06-D3(BJ)": 0.81, "rev-vdW-DF2": 0.87, "RPBE": 1.16, "ωB97M-V": 0.85}, {"member": "α-AlF₃(01-12) with one added AlF₃ unit", "note": "[Al with 1 Cl] + HCl → [Al with 2 Cl] + HF. With 2 Cl, the Al atom has moved 3.6 Å from its site. By a learned potential, the surface with 2 Cl on its Al atom and 2 F fewer is metastable by about 0.2 eV.", "r²SCAN+rVV10": 0.46, "HSE06-D3(BJ)": 0.37, "rev-vdW-DF2": 0.4, "RPBE": 0.53, "ωB97M-V": 0.41}, {"member": "α-AlF₃(11-20)", "note": "[Al with 1 Cl] + HCl → [Al with 2 Cl] + HF. By a learned potential, the surface with 2 Cl on its Al atom and 2 F fewer is metastable by about 0.6 eV.", "r²SCAN+rVV10": 0.78, "HSE06-D3(BJ)": 0.71, "rev-vdW-DF2": 0.77, "RPBE": 0.99, "ωB97M-V": 0.76}], "agreement": {"margin": 0.03, "all methods but RPBE": {"on_each_member's_sign": {"agree": 5, "disagree": 0}, "on_each_pair's_order": {"agree": 8, "disagree": 1, "too_close_to_tell": 1}}, "all methods": {"on_each_member's_sign": {"agree": 5, "disagree": 0}, "on_each_pair's_order": {"agree": 8, "disagree": 1, "too_close_to_tell": 1}}, "HSE06-D3(BJ) against r²SCAN+rVV10": {"on_each_member's_sign": {"agree": 5, "disagree": 0}, "on_each_pair's_order": {"agree": 8, "disagree": 0, "too_close_to_tell": 2}, "mean_difference": -0.096, "mean_absolute_difference_as_percent_of_the_mean_size": 15.3, "mean_absolute_difference_in_changes_between_members_as_percent_of_their_mean_size": 16.5}, "rev-vdW-DF2 against r²SCAN+rVV10": {"on_each_member's_sign": {"agree": 5, "disagree": 0}, "on_each_pair's_order": {"agree": 8, "disagree": 0, "too_close_to_tell": 2}, "mean_difference": -0.024, "mean_absolute_difference_as_percent_of_the_mean_size": 5.1, "mean_absolute_difference_in_changes_between_members_as_percent_of_their_mean_size": 17.4}, "ωB97M-V against r²SCAN+rVV10": {"on_each_member's_sign": {"agree": 5, "disagree": 0}, "on_each_pair's_order": {"agree": 8, "disagree": 0, "too_close_to_tell": 2}, "mean_difference": -0.042, "mean_absolute_difference_as_percent_of_the_mean_size": 6.7, "mean_absolute_difference_in_changes_between_members_as_percent_of_their_mean_size": 6.1}, "RPBE against r²SCAN+rVV10": {"on_each_member's_sign": {"agree": 5, "disagree": 0}, "on_each_pair's_order": {"agree": 8, "disagree": 0, "too_close_to_tell": 2}, "mean_difference": 0.156, "mean_absolute_difference_as_percent_of_the_mean_size": 24.8, "mean_absolute_difference_in_changes_between_members_as_percent_of_their_mean_size": 58.3}}}, {"quantity": "the energy for the atom to leave with its ligands, in eV", "methods_and_checks": ["A model of a step in thermal atomic layer etching. Materials and reagents are varied systematically, so this pair needn't be a known or workable etch. Each value is the energy of its equation's right side less the left, so a large positive one is a very unfavourable step. What isn't in square brackets is a gas. Each gas is the one written molecule, though some would condense or form dimers, as those of Al and Ga do strongly. Plane-wave PAW DFT, with no zero-point terms. Learned potentials proposed the structures, r²SCAN+rVV10 converged them, and any other method is a single point on those. RPBE has no dispersion term, so can put a state that dispersion binds, as it does a large adsorbed molecule, far too high. This sort missed our check against the temperatures at which chlorosilanes and TiCl₄ begin to etch fluoride powders, which tests only an order. Over 17 cases, the energy of an atom's whole removal from one flat face in r²SCAN+rVV10 put 28 of 38 like pairs (74%) in the measured order, where the mark was 75% and chance gives 50%. Those cases rest on seven slabs, and no other ligand or sort of surface was tested. With two or more ligands on the atom, one search alone can miss a far lower form. "], "members": [{"member": "amorphous AlF₃", "note": "[Al with 2 Cl] → [vacancy] + AlFCl₂. Its own record lists a doubt.", "r²SCAN+rVV10": 4.01, "HSE06-D3(BJ)": 3.68, "rev-vdW-DF2": 3.4, "RPBE": 2.01, "ωB97M-V": 3.89}, {"member": "α-AlF₃(01-12) at its fivefold site", "note": "[Al with 2 Cl] → [vacancy] + AlFCl₂. By a learned potential, the surface with 2 Cl on its Al atom and 2 F fewer is metastable by about 0.3 eV. In r²SCAN+rVV10 the vacancy can heal by 0.7 eV.", "r²SCAN+rVV10": 4.61, "HSE06-D3(BJ)": 4.2, "rev-vdW-DF2": 3.73, "RPBE": 1.74, "ωB97M-V": 4.46}, {"member": "α-AlF₃(01-12) at its sixfold site", "note": "[Al with 2 Cl] → [vacancy] + AlFCl₂. By a learned potential, the surface with 2 Cl on its Al atom and 2 F fewer is metastable by about 0.6 eV. In r²SCAN+rVV10 the vacancy can heal by 0.8 eV.", "r²SCAN+rVV10": 4.96, "HSE06-D3(BJ)": 4.55, "rev-vdW-DF2": 4.07, "RPBE": 2.14, "ωB97M-V": 4.79}, {"member": "α-AlF₃(01-12) with one added AlF₃ unit", "note": "[Al with 2 Cl] → [vacancy] + AlFCl₂. With 2 Cl, the Al atom has moved 3.6 Å from its site. By a learned potential, the surface with 2 Cl on its Al atom and 2 F fewer is metastable by about 0.2 eV.", "r²SCAN+rVV10": 3.17, "HSE06-D3(BJ)": 2.91, "rev-vdW-DF2": 2.61, "RPBE": 1.39, "ωB97M-V": 3.05}, {"member": "α-AlF₃(11-20)", "note": "[Al with 2 Cl] → [vacancy] + AlFCl₂. By a learned potential, the surface with 2 Cl on its Al atom and 2 F fewer is metastable by about 0.6 eV. In r²SCAN+rVV10 the vacancy can heal by 0.9 eV.", "r²SCAN+rVV10": 3.66, "HSE06-D3(BJ)": 3.32, "rev-vdW-DF2": 2.95, "RPBE": 1.28, "ωB97M-V": 3.49}], "agreement": {"margin": 0.03, "all methods but RPBE": {"on_each_member's_sign": {"agree": 5, "disagree": 0}, "on_each_pair's_order": {"agree": 10, "disagree": 0}}, "all methods": {"on_each_member's_sign": {"agree": 5, "disagree": 0}, "on_each_pair's_order": {"agree": 8, "disagree": 2}}, "HSE06-D3(BJ) against r²SCAN+rVV10": {"on_each_member's_sign": {"agree": 5, "disagree": 0}, "on_each_pair's_order": {"agree": 10, "disagree": 0}, "mean_difference": -0.35, "mean_absolute_difference_as_percent_of_the_mean_size": 8.6, "mean_absolute_difference_in_changes_between_members_as_percent_of_their_mean_size": 8.4}, "rev-vdW-DF2 against r²SCAN+rVV10": {"on_each_member's_sign": {"agree": 5, "disagree": 0}, "on_each_pair's_order": {"agree": 10, "disagree": 0}, "mean_difference": -0.73, "mean_absolute_difference_as_percent_of_the_mean_size": 17.9, "mean_absolute_difference_in_changes_between_members_as_percent_of_their_mean_size": 20.5}, "ωB97M-V against r²SCAN+rVV10": {"on_each_member's_sign": {"agree": 5, "disagree": 0}, "on_each_pair's_order": {"agree": 10, "disagree": 0}, "mean_difference": -0.146, "mean_absolute_difference_as_percent_of_the_mean_size": 3.6, "mean_absolute_difference_in_changes_between_members_as_percent_of_their_mean_size": 3.3}, "RPBE against r²SCAN+rVV10": {"on_each_member's_sign": {"agree": 5, "disagree": 0}, "on_each_pair's_order": {"agree": 8, "disagree": 2}, "mean_difference": -2.37, "mean_absolute_difference_as_percent_of_the_mean_size": 58.1, "mean_absolute_difference_in_changes_between_members_as_percent_of_their_mean_size": 66.2}}}, {"quantity": "the energy of the whole removal from this site, in eV", "methods_and_checks": ["A model of a step in thermal atomic layer etching. Materials and reagents are varied systematically, so this pair needn't be a known or workable etch. Each value is the energy of its equation's right side less the left, so a large positive one is a very unfavourable step. What isn't in square brackets is a gas. Each gas is the one written molecule, though some would condense or form dimers, as those of Al and Ga do strongly. Plane-wave PAW DFT, with no zero-point terms. Learned potentials proposed the structures, r²SCAN+rVV10 converged them, and any other method is a single point on those. RPBE has no dispersion term, so can put a state that dispersion binds, as it does a large adsorbed molecule, far too high. This sort missed our check against the temperatures at which chlorosilanes and TiCl₄ begin to etch fluoride powders, which tests only an order. Over 17 cases, the energy of an atom's whole removal from one flat face in r²SCAN+rVV10 put 28 of 38 like pairs (74%) in the measured order, where the mark was 75% and chance gives 50%. Those cases rest on seven slabs, and no other ligand or sort of surface was tested. With two or more ligands on the atom, one search alone can miss a far lower form. "], "members": [{"member": "amorphous AlF₃", "note": "[surface] + 2 HCl → [vacancy] + AlFCl₂ + 2 HF. Its own record lists a doubt.", "r²SCAN+rVV10": 4.83, "HSE06-D3(BJ)": 4.24, "rev-vdW-DF2": 4.16, "RPBE": 2.83, "ωB97M-V": 4.63}, {"member": "α-AlF₃(01-12) at its fivefold site", "note": "[surface] + 2 HCl → [vacancy] + AlFCl₂ + 2 HF. In r²SCAN+rVV10 the vacancy can heal by 0.7 eV.", "r²SCAN+rVV10": 6.13, "HSE06-D3(BJ)": 5.54, "rev-vdW-DF2": 5.24, "RPBE": 3.64, "ωB97M-V": 5.89}, {"member": "α-AlF₃(01-12) at its sixfold site", "note": "[surface] + 2 HCl → [vacancy] + AlFCl₂ + 2 HF. In r²SCAN+rVV10 the vacancy can heal by 0.8 eV.", "r²SCAN+rVV10": 6.2, "HSE06-D3(BJ)": 5.61, "rev-vdW-DF2": 5.29, "RPBE": 3.72, "ωB97M-V": 5.95}, {"member": "α-AlF₃(01-12) with one added AlF₃ unit", "note": "[surface] + 2 HCl → [vacancy] + AlFCl₂ + 2 HF.", "r²SCAN+rVV10": 3.95, "HSE06-D3(BJ)": 3.5, "rev-vdW-DF2": 3.33, "RPBE": 2.22, "ωB97M-V": 3.75}, {"member": "α-AlF₃(11-20)", "note": "[surface] + 2 HCl → [vacancy] + AlFCl₂ + 2 HF. In r²SCAN+rVV10 the vacancy can heal by 0.9 eV.", "r²SCAN+rVV10": 4.72, "HSE06-D3(BJ)": 4.22, "rev-vdW-DF2": 4.0, "RPBE": 2.64, "ωB97M-V": 4.49}], "agreement": {"margin": 0.03, "all methods but RPBE": {"on_each_member's_sign": {"agree": 5, "disagree": 0}, "on_each_pair's_order": {"agree": 9, "disagree": 0, "too_close_to_tell": 1}}, "all methods": {"on_each_member's_sign": {"agree": 5, "disagree": 0}, "on_each_pair's_order": {"agree": 9, "disagree": 0, "too_close_to_tell": 1}}, "HSE06-D3(BJ) against r²SCAN+rVV10": {"on_each_member's_sign": {"agree": 5, "disagree": 0}, "on_each_pair's_order": {"agree": 9, "disagree": 0, "too_close_to_tell": 1}, "mean_difference": -0.544, "mean_absolute_difference_as_percent_of_the_mean_size": 10.5, "mean_absolute_difference_in_changes_between_members_as_percent_of_their_mean_size": 6.3}, "rev-vdW-DF2 against r²SCAN+rVV10": {"on_each_member's_sign": {"agree": 5, "disagree": 0}, "on_each_pair's_order": {"agree": 10, "disagree": 0}, "mean_difference": -0.762, "mean_absolute_difference_as_percent_of_the_mean_size": 14.8, "mean_absolute_difference_in_changes_between_members_as_percent_of_their_mean_size": 13.5}, "ωB97M-V against r²SCAN+rVV10": {"on_each_member's_sign": {"agree": 5, "disagree": 0}, "on_each_pair's_order": {"agree": 10, "disagree": 0}, "mean_difference": -0.224, "mean_absolute_difference_as_percent_of_the_mean_size": 4.3, "mean_absolute_difference_in_changes_between_members_as_percent_of_their_mean_size": 2.4}, "RPBE against r²SCAN+rVV10": {"on_each_member's_sign": {"agree": 5, "disagree": 0}, "on_each_pair's_order": {"agree": 10, "disagree": 0}, "mean_difference": -2.16, "mean_absolute_difference_as_percent_of_the_mean_size": 41.7, "mean_absolute_difference_in_changes_between_members_as_percent_of_their_mean_size": 33.8}}}, {"quantity": "the energy to take up the last ligand from another reagent, in eV", "methods_and_checks": ["A model of a step in thermal atomic layer etching. Materials and reagents are varied systematically, so this pair needn't be a known or workable etch. Each value is the energy of its equation's right side less the left, so a large positive one is a very unfavourable step. What isn't in square brackets is a gas. Each gas is the one written molecule, though some would condense or form dimers, as those of Al and Ga do strongly. Plane-wave PAW DFT, with no zero-point terms. Learned potentials proposed the structures, r²SCAN+rVV10 converged them, and any other method is a single point on those. RPBE has no dispersion term, so can put a state that dispersion binds, as it does a large adsorbed molecule, far too high. This sort missed our check against the temperatures at which chlorosilanes and TiCl₄ begin to etch fluoride powders, which tests only an order. Over 17 cases, the energy of an atom's whole removal from one flat face in r²SCAN+rVV10 put 28 of 38 like pairs (74%) in the measured order, where the mark was 75% and chance gives 50%. Those cases rest on seven slabs, and no other ligand or sort of surface was tested. With two or more ligands on the atom, one search alone can miss a far lower form. "], "members": [{"member": "amorphous AlF₃", "note": "[Al with 1 Cl] + SiCl₄ → [Al with 2 Cl] + SiFCl₃. Its own record lists a doubt.", "r²SCAN+rVV10": -0.06, "HSE06-D3(BJ)": -0.11, "rev-vdW-DF2": -0.04, "RPBE": 0.03, "ωB97M-V": -0.08}, {"member": "α-AlF₃(01-12) at its fivefold site", "note": "[Al with 1 Cl] + SiCl₄ → [Al with 2 Cl] + SiFCl₃. By a learned potential, the surface with 1 Cl on its Al atom and 1 F fewer is metastable by about 0.7 eV.", "r²SCAN+rVV10": -0.02, "HSE06-D3(BJ)": 0.01, "rev-vdW-DF2": 0.06, "RPBE": 0.28, "ωB97M-V": -0.05}, {"member": "α-AlF₃(01-12) at its sixfold site", "note": "[Al with 1 Cl] + SiCl₄ → [Al with 2 Cl] + SiFCl₃. By a learned potential, the surface with 2 Cl on its Al atom and 2 F fewer is metastable by about 0.6 eV.", "r²SCAN+rVV10": 0.34, "HSE06-D3(BJ)": 0.37, "rev-vdW-DF2": 0.39, "RPBE": 0.7, "ωB97M-V": 0.33}, {"member": "α-AlF₃(01-12) with one added AlF₃ unit", "note": "[Al with 1 Cl] + SiCl₄ → [Al with 2 Cl] + SiFCl₃. With 2 Cl, the Al atom has moved 3.6 Å from its site. By a learned potential, the surface with 2 Cl on its Al atom and 2 F fewer is metastable by about 0.2 eV.", "r²SCAN+rVV10": -0.08, "HSE06-D3(BJ)": -0.07, "rev-vdW-DF2": -0.08, "RPBE": 0.07, "ωB97M-V": -0.11}, {"member": "α-AlF₃(11-20)", "note": "[Al with 1 Cl] + SiCl₄ → [Al with 2 Cl] + SiFCl₃. By a learned potential, the surface with 2 Cl on its Al atom and 2 F fewer is metastable by about 0.6 eV.", "r²SCAN+rVV10": 0.24, "HSE06-D3(BJ)": 0.28, "rev-vdW-DF2": 0.29, "RPBE": 0.53, "ωB97M-V": 0.24}], "agreement": {"margin": 0.03, "all methods but RPBE": {"on_each_member's_sign": {"agree": 4, "disagree": 1}, "on_each_pair's_order": {"agree": 8, "disagree": 1, "too_close_to_tell": 1}}, "all methods": {"on_each_member's_sign": {"agree": 2, "disagree": 2, "too_close_to_tell": 1}, "on_each_pair's_order": {"agree": 8, "disagree": 1, "too_close_to_tell": 1}}, "HSE06-D3(BJ) against r²SCAN+rVV10": {"on_each_member's_sign": {"agree": 4, "disagree": 0, "too_close_to_tell": 1}, "on_each_pair's_order": {"agree": 9, "disagree": 0, "too_close_to_tell": 1}, "mean_difference": 0.012, "mean_absolute_difference_as_percent_of_the_mean_size": 21.6, "mean_absolute_difference_in_changes_between_members_as_percent_of_their_mean_size": 17.5}, "rev-vdW-DF2 against r²SCAN+rVV10": {"on_each_member's_sign": {"agree": 4, "disagree": 0, "too_close_to_tell": 1}, "on_each_pair's_order": {"agree": 9, "disagree": 0, "too_close_to_tell": 1}, "mean_difference": 0.04, "mean_absolute_difference_as_percent_of_the_mean_size": 27.0, "mean_absolute_difference_in_changes_between_members_as_percent_of_their_mean_size": 16.7}, "ωB97M-V against r²SCAN+rVV10": {"on_each_member's_sign": {"agree": 4, "disagree": 0, "too_close_to_tell": 1}, "on_each_pair's_order": {"agree": 8, "disagree": 0, "too_close_to_tell": 2}, "mean_difference": -0.018, "mean_absolute_difference_as_percent_of_the_mean_size": 12.2, "mean_absolute_difference_in_changes_between_members_as_percent_of_their_mean_size": 7.0}, "RPBE against r²SCAN+rVV10": {"on_each_member's_sign": {"agree": 2, "disagree": 1, "too_close_to_tell": 2}, "on_each_pair's_order": {"agree": 9, "disagree": 0, "too_close_to_tell": 1}, "mean_difference": 0.238, "mean_absolute_difference_as_percent_of_the_mean_size": 160.8, "mean_absolute_difference_in_changes_between_members_as_percent_of_their_mean_size": 60.5}}}, {"quantity": "the energy of the whole removal from this site by that reagent, in eV", "methods_and_checks": ["A model of a step in thermal atomic layer etching. Materials and reagents are varied systematically, so this pair needn't be a known or workable etch. Each value is the energy of its equation's right side less the left, so a large positive one is a very unfavourable step. What isn't in square brackets is a gas. Each gas is the one written molecule, though some would condense or form dimers, as those of Al and Ga do strongly. Plane-wave PAW DFT, with no zero-point terms. Learned potentials proposed the structures, r²SCAN+rVV10 converged them, and any other method is a single point on those. RPBE has no dispersion term, so can put a state that dispersion binds, as it does a large adsorbed molecule, far too high. This sort missed our check against the temperatures at which chlorosilanes and TiCl₄ begin to etch fluoride powders, which tests only an order. Over 17 cases, the energy of an atom's whole removal from one flat face in r²SCAN+rVV10 put 28 of 38 like pairs (74%) in the measured order, where the mark was 75% and chance gives 50%. Those cases rest on seven slabs, and no other ligand or sort of surface was tested. With two or more ligands on the atom, one search alone can miss a far lower form. "], "members": [{"member": "amorphous AlF₃", "note": "[surface] + 2 SiCl₄ → [vacancy] + AlFCl₂ + 2 SiFCl₃. Its own record lists a doubt.", "r²SCAN+rVV10": 3.74, "HSE06-D3(BJ)": 3.37, "rev-vdW-DF2": 3.2, "RPBE": 1.91, "ωB97M-V": 3.59}, {"member": "α-AlF₃(01-12) at its fivefold site", "note": "[surface] + 2 SiCl₄ → [vacancy] + AlFCl₂ + 2 SiFCl₃. In r²SCAN+rVV10 the vacancy can heal by 0.7 eV.", "r²SCAN+rVV10": 5.04, "HSE06-D3(BJ)": 4.67, "rev-vdW-DF2": 4.28, "RPBE": 2.72, "ωB97M-V": 4.85}, {"member": "α-AlF₃(01-12) at its sixfold site", "note": "[surface] + 2 SiCl₄ → [vacancy] + AlFCl₂ + 2 SiFCl₃. In r²SCAN+rVV10 the vacancy can heal by 0.8 eV.", "r²SCAN+rVV10": 5.11, "HSE06-D3(BJ)": 4.74, "rev-vdW-DF2": 4.33, "RPBE": 2.8, "ωB97M-V": 4.91}, {"member": "α-AlF₃(01-12) with one added AlF₃ unit", "note": "[surface] + 2 SiCl₄ → [vacancy] + AlFCl₂ + 2 SiFCl₃.", "r²SCAN+rVV10": 2.86, "HSE06-D3(BJ)": 2.63, "rev-vdW-DF2": 2.37, "RPBE": 1.29, "ωB97M-V": 2.7}, {"member": "α-AlF₃(11-20)", "note": "[surface] + 2 SiCl₄ → [vacancy] + AlFCl₂ + 2 SiFCl₃. In r²SCAN+rVV10 the vacancy can heal by 0.9 eV.", "r²SCAN+rVV10": 3.63, "HSE06-D3(BJ)": 3.35, "rev-vdW-DF2": 3.04, "RPBE": 1.71, "ωB97M-V": 3.44}], "agreement": {"margin": 0.03, "all methods but RPBE": {"on_each_member's_sign": {"agree": 5, "disagree": 0}, "on_each_pair's_order": {"agree": 9, "disagree": 0, "too_close_to_tell": 1}}, "all methods": {"on_each_member's_sign": {"agree": 5, "disagree": 0}, "on_each_pair's_order": {"agree": 9, "disagree": 0, "too_close_to_tell": 1}}, "HSE06-D3(BJ) against r²SCAN+rVV10": {"on_each_member's_sign": {"agree": 5, "disagree": 0}, "on_each_pair's_order": {"agree": 9, "disagree": 0, "too_close_to_tell": 1}, "mean_difference": -0.324, "mean_absolute_difference_as_percent_of_the_mean_size": 7.9, "mean_absolute_difference_in_changes_between_members_as_percent_of_their_mean_size": 6.3}, "rev-vdW-DF2 against r²SCAN+rVV10": {"on_each_member's_sign": {"agree": 5, "disagree": 0}, "on_each_pair's_order": {"agree": 10, "disagree": 0}, "mean_difference": -0.632, "mean_absolute_difference_as_percent_of_the_mean_size": 15.5, "mean_absolute_difference_in_changes_between_members_as_percent_of_their_mean_size": 13.5}, "ωB97M-V against r²SCAN+rVV10": {"on_each_member's_sign": {"agree": 5, "disagree": 0}, "on_each_pair's_order": {"agree": 10, "disagree": 0}, "mean_difference": -0.178, "mean_absolute_difference_as_percent_of_the_mean_size": 4.4, "mean_absolute_difference_in_changes_between_members_as_percent_of_their_mean_size": 2.2}, "RPBE against r²SCAN+rVV10": {"on_each_member's_sign": {"agree": 5, "disagree": 0}, "on_each_pair's_order": {"agree": 10, "disagree": 0}, "mean_difference": -1.99, "mean_absolute_difference_as_percent_of_the_mean_size": 48.8, "mean_absolute_difference_in_changes_between_members_as_percent_of_their_mean_size": 33.5}}}]}